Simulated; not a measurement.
{"formula": "AgPbCuO4", "space_group": "Imma", "property": "spin–orbit splittings at the band edges", "method": {"name": "r²SCAN with spin–orbit coupling", "program": "dft", "known_error": "In our tests on 11 semiconductors with no atom heavier than tellurium, r²SCAN's split-off energies were typically 5% under the measured ones (in Carrier and Wei, arXiv:cond-mat/0403409), while its gaps are usually too narrow, and its spin splittings have had only one test against measurement (Sakano et al., arXiv:1205.3005)."}, "notes": ["The bands, and so the gap, were made self-consistent with spin–orbit coupling, with no atom moved.", "The crystal has an inversion, which with time reversal keeps every level twofold, so no band's spins are split.", "Coordinates of k are in the reciprocal axes of the conventional cell.", "The remaining notes are on the crystal's structure and ground state.", "r²SCAN binds monovalent Cu in oxides too weakly against divalent Cu and the metal, by about 0.1 eV for each Cu atom in our test against measurement. So it makes Cu₂O unstable against CuO and Cu, though the real one is stable."], "caution": "The crystal's structure or ground state is in some doubt; see the notes after the results.", "structure": {"cell": {"a": 5.647, "b": 6.545, "c": 10.159}, "sites": [["Ag", "4e", 0, 0.25, 0.6857], ["Pb", "4a", 0, 0, 0], ["Cu", "4c", 0.25, 0.25, 0.25], ["O", "8h", 0, 0.0644, 0.2284], ["O", "8i", 0.2452, 0.25, 0.9887]], "relaxed_in": "r²SCAN", "starting_structure": "a calculated one from the Alexandria database"}, "values": {"r²SCAN_gap_without_the_coupling_eV": 0.16, "r²SCAN_gap_with_the_coupling_eV": 0.16, "valence_top_at": "near k = (0, 0, 0.54)", "conduction_bottom_at": "near k = (0.5, 0.48, 0.48)", "valence_spin_splitting_meV": 0, "valence_spin_splitting_coefficient_α_eV_Å": 0, "conduction_spin_splitting_meV": 0, "conduction_spin_splitting_coefficient_α_eV_Å": 0}, "ground_state": {"method": "r²SCAN", "program": "dft", "energy_above_hull_meV_per_atom": 91, "magnetic_order": "none"}, "notes_on_the_results": {"notes": ["Without the coupling, neither edge is a threefold level that lies clear of the other bands, so no split-off energy is given.", "The remaining notes are on the crystal's structure and ground state.", "In r²SCAN, a gap as narrow as this crystal's is often half the real one, or less."]}, "run_times": {"this_property": ["r²SCAN+SOC single point with band energies (14 atoms, 75 k-points, with a search for the band edges over many further k-points): 19 s on 16 vCPUs (Intel Xeon)."]}}